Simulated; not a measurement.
{"formula": "La4MgCo", "space_group": "F-43m", "property": "phonon spectrum", "method": {"name": "harmonic phonons by finite displacements in r²SCAN", "program": "Our DFT code for the forces and phonopy 4.13 for the interpolation, with our own scripts for the force constants and sums", "known_error": "In our tests of r²SCAN, 11 of 136 crystals with a measured structure had an imaginary mode, and in 7 crystals whose lowest mode was at 20i to 73i cm⁻¹, VASP's lay within 9 cm⁻¹ of it."}, "notes": ["The force constants are from frozen waves at 2 distinct wavevectors, on a superlattice that is at least 14 Å across.", "The electrons are smeared by 0.15 eV, which weakens any anomaly that comes from the Fermi surface.", "The zone's boundary is listed only where a wave doubles the cell.", "In a metal an imaginary mode can depend on the functional: in our test on a compound without moments, one of about 70i cm⁻¹ in r²SCAN was a real 75 in PBEsol.", "The k-points can move a metal's low modes far: in our tests a denser mesh raised one by half in one metal, and made a large imaginary one real in another.", "The dispersion's lines are in the reciprocal axes of the conventional cell, and run from Γ up to the wave that doubles the primitive cell. A point with * is interpolated, which is least sure for the lowest branches, and can make a real mode imaginary. A mode with * that lies below the lowest calculated one may be the interpolation's own error.", "A negative frequency is an imaginary one.", "The remaining notes are on the crystal's structure and ground state.", "r²SCAN puts the magnetic metals Cr, Fe and Co too low in energy beside many of their compounds, so one that has been made can seem unstable, most of all where that element is among its competing phases."], "caution": "Some of these results are doubtful; see the notes after them.", "structure": {"cell": {"a": 14.185}, "sites": [["La", "16e", 0.0933, 0.0933, 0.0933], ["La", "24f", 0.3089, 0, 0], ["La", "24g", 0.5624, 0.25, 0.25], ["Mg", "16e", 0.3275, 0.3275, 0.3275], ["Co", "16e", 0.8898, 0.8898, 0.8898]], "relaxed_in": "r²SCAN", "starting_structure": "a calculated one from the Materials Project"}, "values": {"has_imaginary_modes": true, "most_imaginary_frequency_cm-1": -34, "most_imaginary_at": "Γ", "highest_frequency_cm-1": 255, "optical_frequencies_at_gamma_cm-1": [-34, -34, -34, 32, 32, 32, 33, 33, 33, 37, 37, 47, 47, 47, 47, 47, 54, 54, 54, 56, 56, 56, 62, 62, 66, 66, 66, 74, 74, 74, 76, 76, 76, 82, 82, 82, 86, 97, 97, 97, 97, 97, 97, 98, 98, 98, 99, 99, 99, 107, 107, 107, 115, 118, 118, 118, 133, 163, 163, 163, 164, 164, 164, 195, 195, 217, 217, 217, 255], "frequencies_at_zone_boundary_cm-1": {"X": [-30, -30, 6, 6, 13, 22, 34, 34, 39, 39, 41, 41, 43, 44, 44, 45, 49, 49, 50, 50, 52, 54, 57, 57, 60, 62, 62, 62, 65, 65, 65, 67, 69, 74, 75, 78, 78, 78, 84, 84, 86, 87, 87, 92, 95, 98, 98, 101, 101, 105, 109, 109, 110, 113, 113, 113, 113, 118, 118, 134, 163, 163, 165, 167, 167, 168, 195, 196, 216, 216, 218, 252]}, "dispersion_cm-1": {"(ζ, 0, 0)": {"ζ = 0": [-34, -34, -34, 0, 0, 0, 32, 32, 32, 33, 33, 33, 37, 37, 47, 47, 47, 47, 47, 54, 54, 54, 56, 56, 56, 63, 63, 66, 66, 66, 74, 74, 74, 76, 76, 76, 82, 82, 82, 86, 97, 97, 97, 97, 97, 97, 98, 98, 98, 99, 99, 99, 107, 107, 107, 115, 118, 118, 118, 133, 163, 163, 163, 164, 164, 164, 195, 195, 217, 217, 217, 255], "ζ = 1/2*": [-32, -32, -24, 16, 16, 27, 27, 30, 32, 32, 39, 39, 41, 45, 46, 46, 46, 46, 48, 49, 49, 56, 57, 57, 57, 61, 62, 64, 64, 66, 70, 71, 71, 76, 77, 77, 80, 81, 81, 87, 88, 93, 93, 94, 97, 97, 98, 100, 101, 102, 107, 107, 108, 109, 109, 112, 117, 118, 118, 133, 163, 163, 164, 166, 166, 166, 195, 196, 217, 217, 217, 254], "ζ = 1": [-30, -30, 6, 6, 13, 22, 34, 34, 39, 39, 41, 41, 43, 44, 44, 45, 49, 49, 50, 50, 52, 54, 57, 57, 60, 62, 62, 62, 65, 65, 65, 67, 69, 74, 75, 78, 78, 78, 84, 84, 86, 87, 87, 92, 95, 98, 98, 101, 101, 105, 109, 109, 110, 113, 113, 113, 113, 118, 118, 134, 163, 163, 165, 167, 167, 168, 195, 196, 216, 216, 218, 252]}, "(ζ, ζ, 0)": {"ζ = 0": [-34, -34, -34, 0, 0, 0, 32, 32, 32, 33, 33, 33, 37, 37, 47, 47, 47, 47, 47, 54, 54, 54, 56, 56, 56, 63, 63, 66, 66, 66, 74, 74, 74, 76, 76, 76, 82, 82, 82, 86, 97, 97, 97, 97, 97, 97, 98, 98, 98, 99, 99, 99, 107, 107, 107, 115, 118, 118, 118, 133, 163, 163, 163, 164, 164, 164, 195, 195, 217, 217, 217, 255], "ζ = 1/2*": [-32, -29, -19, 15, 17, 23, 25, 31, 36, 37, 42, 43, 44, 44, 45, 46, 47, 48, 49, 50, 52, 54, 57, 58, 59, 59, 60, 64, 64, 65, 69, 70, 71, 72, 73, 77, 80, 81, 83, 85, 90, 90, 91, 92, 95, 96, 99, 102, 104, 104, 107, 108, 109, 110, 110, 113, 116, 117, 119, 134, 163, 164, 164, 166, 167, 167, 195, 195, 216, 217, 218, 253], "ζ = 1": [-30, -30, 6, 6, 13, 22, 34, 34, 39, 39, 41, 41, 43, 44, 44, 45, 49, 49, 50, 50, 52, 54, 57, 57, 60, 62, 62, 62, 65, 65, 65, 67, 69, 74, 75, 78, 78, 78, 84, 84, 86, 87, 87, 92, 95, 98, 98, 101, 101, 105, 109, 109, 110, 113, 113, 113, 113, 118, 118, 134, 163, 163, 165, 167, 167, 168, 195, 196, 216, 216, 218, 252]}, "(ζ, ζ, ζ)": {"ζ = 0": [-34, -34, -34, 0, 0, 0, 32, 32, 32, 33, 33, 33, 37, 37, 47, 47, 47, 47, 47, 54, 54, 54, 56, 56, 56, 63, 63, 66, 66, 66, 74, 74, 74, 76, 76, 76, 82, 82, 82, 86, 97, 97, 97, 97, 97, 97, 98, 98, 98, 99, 99, 99, 107, 107, 107, 115, 118, 118, 118, 133, 163, 163, 163, 164, 164, 164, 195, 195, 217, 217, 217, 255], "ζ = 1/4*": [-34, -29, -29, 12, 12, 26, 26, 28, 33, 34, 38, 38, 41, 41, 46, 46, 46, 48, 48, 51, 51, 53, 57, 57, 59, 61, 61, 65, 65, 65, 70, 70, 73, 77, 78, 78, 78, 81, 81, 85, 92, 92, 94, 96, 96, 97, 98, 100, 100, 103, 104, 104, 107, 108, 108, 113, 117, 117, 119, 133, 163, 163, 163, 165, 165, 166, 195, 195, 217, 217, 217, 254], "ζ = 1/2*": [-35, -19, -19, 5, 5, 27, 28, 28, 36, 40, 40, 44, 44, 45, 46, 46, 47, 47, 51, 51, 52, 54, 56, 56, 58, 58, 58, 63, 63, 64, 66, 66, 69, 75, 78, 78, 79, 84, 84, 84, 88, 88, 91, 95, 96, 96, 97, 103, 103, 106, 106, 106, 107, 110, 110, 114, 116, 116, 119, 134, 164, 164, 164, 166, 166, 168, 195, 195, 217, 217, 217, 253]}}, "density_of_states": {"bin_width_cm-1": 20, "percent_of_modes": [3, 7, 21, 16, 14, 16, 1, 0, 8, 3, 4, 0, 1], "percent_imaginary": 4.2}, "mean_frequency_cm-1": null, "zero_point_energy_meV_per_atom": null, "vibrational_entropy_J_per_K_mol_atoms": null, "isochoric_heat_capacity_J_per_K_mol_atoms": null}, "ground_state": {"method": "r²SCAN", "program": "our DFT code", "energy_above_hull_meV_per_atom": 19, "magnetic_order": "none"}, "notes_on_the_results": {"notes": ["The imaginary modes weren't calculated again with more k-points, although too few can make one where the bands are steep.", "There are imaginary modes at 2 of the 2 wavevectors that were calculated. The lowest calculated mode is 34i cm⁻¹ at Γ. It has 62% of its kinetic energy on La and 38% on Co. Co moves furthest. So the crystal, as calculated, would distort at 0 K, unless zero-point motion prevents it. Heat can make such a structure stable, which harmonic phonons can't show.", "The sums over the modes don't count as values, since they need every mode to be real. With every imaginary mode, which is 4.2% of all, taken as a real one of the same size, the sums over the zone give a mean frequency of 90 cm⁻¹, a zero-point energy of 16.7 meV per atom, and at 298 K an entropy of 50.8 and a heat capacity of 24.4 J/(K·mol of atoms). The lowest gap in the spectrum runs from 119 to 133 cm⁻¹."]}, "run_times": {"this_property": ["Our DFT code, r²SCAN single point (24 atoms, 4×4×4 k-mesh): 63 s on 4 vCPUs (Intel Xeon).", "Our DFT code, r²SCAN single point, 21 runs: from 91 s (24 atoms, 4×4×4 k-mesh) to 5.6 min (48 atoms, 32 k-points) on 16 vCPUs (Intel Xeon), summing to 72 min.", "phonopy, phonon spectrum and thermal properties from given force constants (24 atoms): 2 s on 4 vCPUs (AMD EPYC).", "phonopy, phonon density of states from given force constants (24 atoms): 2 s on 4 vCPUs (AMD EPYC).", "phonopy, phonon dispersion from given force constants (24 atoms): 2 s on 4 vCPUs (AMD EPYC).", "Together these used 19 vCPU-hours."]}}